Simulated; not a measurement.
{"formula": "Ta3Mn8Al", "space_group": "P3m1", "property": "altermagnetism and spin splitting", "method": {"name": "r²SCAN", "program": "dft", "known_error": "Its classing of a given order agreed with a second analysis for all 137 antiferromagnets in our tests, so it is as sure as the calculated order and structure."}, "notes": ["The values leave out spin–orbit coupling.", "The remaining notes are on the crystal's structure and ground state.", "r²SCAN can give a metal moments that are too large, or that the real one lacks, and can choose the wrong order."], "caution": "The crystal's structure or ground state is in some doubt; see the notes after the results.", "structure": {"cell": {"a": 4.894, "c": 7.92}, "sites": [["Ta", "1a", 0, 0, 0], ["Ta", "1a", 0, 0, 0.3695], ["Ta", "1b", "1/3", "2/3", 0.5085], ["Mn", "1c", "2/3", "1/3", 0.4262], ["Mn", "1c", "2/3", "1/3", 0.9301], ["Mn", "3d", 0.4944, 0.5056, 0.1796], ["Mn", "3d", 0.8374, 0.1626, 0.6822], ["Al", "1b", "1/3", "2/3", 0.8699]], "relaxed_in": "r²SCAN", "starting_structure": "a calculated one from the Materials Project"}, "values": {"is_altermagnet": false, "largest_spin_moment_within_a_sphere_μB": 2.63}, "ground_state": {"method": "r²SCAN", "program": "dft", "energy_above_hull_meV_per_atom": 27, "magnetic_order": "antiferromagnetic"}, "notes_on_the_results": {"notes": ["In the calculated order, spins are opposed in 2/3 of the Mn3–Mn3 pairs at 2.36 Å and in 2/3 of the Mn4–Mn4 pairs at 2.39 Å. An element's sites are numbered as they come in the structure. The real crystal's pattern can be another.", "It isn't an altermagnet, since a translation takes one spin's atoms to the other's, which makes the two spins' bands the same at every k-point. None of the orders that were searched is one.", "The remaining notes are on the crystal's structure and ground state.", "A non-collinear magnetic order, of which none was calculated, is likely to be lower.", "In its magnetic order, a distortion strains the crystal by up to 1.0% and shifts atoms by up to 0.07 Å, which is averaged out in the structure that is given."]}}